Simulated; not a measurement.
{"formula": "Mg2NiZn2", "space_group": "Ibam", "property": "relaxed structure and formation energy", "method": {"name": "r²SCAN", "program": "dft", "known_error": "On alloys and other crystals with few anions or none in our tests, it missed measured formation enthalpies by 0.05 eV per atom and volumes by 1.5% on average. Its competing phases and elements may have used any of our builds. Put on one zero, their energies agreed within 0.13 meV per atom in nine of ten, but about one magnetic run in fifty ended in another state."}, "notes": ["A learned potential took the relaxation's first steps, and DFT finished it. No distortion of lower symmetry was looked for, except any that an order of spins or orbitals brings, so the crystal may be unstable against one.", "The hull is built from a list of measured and predicted phases of these elements, in the same method. Most of those were relaxed by a learned potential and then loosely by DFT, which in a few left the potential's cell as it was.", "In our tests the cohesive energies of 22 transition metals missed by 0.4 eV per atom on average, and a compound carries its elements' errors in proportion.", "The states at the Fermi level are averaged over about 0.1 eV.", "The formation energy is relative to hcp Mg, ferromagnetic fcc Ni and hcp Zn.", "Our list of phases has no other structure of this formula, so none was compared."], "structure": {"cell": {"a": 5.495, "b": 11.821, "c": 4.967}, "sites": [["Mg", "8j", 0.1803, 0.1744, 0], ["Ni", "4a", 0, 0, 0.25], ["Zn", "8j", 0.1618, 0.4198, 0]], "relaxed_in": "r²SCAN", "before_relaxation": {"source": "a calculated one from the Open Quantum Materials Database", "space_group": "Ibam", "cell": {"a": 5.609, "b": 11.783, "c": 5.01}, "sites": [["Mg", "8j", 0.1809, 0.1744, 0], ["Ni", "4a", 0, 0, 0.25], ["Zn", "8j", 0.1633, 0.4191, 0]]}}, "values": {"formation_energy_eV_per_atom": -0.114, "energy_above_hull_meV_per_atom": 115, "cohesive_energy_eV_per_atom": 2.32, "band_gap_eV": 0.0, "states_at_fermi_level_per_eV_per_atom": 0.28, "unenhanced_sommerfeld_coefficient_mJ_per_K2_per_mol_of_atoms": 0.65, "density_g_per_cm3": 4.9, "volume_Å3_per_atom": 16.13, "magnetic_order": "none", "dimensions_of_bonding": 3, "is_polar": false, "nearest_neighbours_Å": {"Ni–Zn": 2.43, "Mg–Ni": 2.6}, "neighbours": {"Mg": "2 Ni at 2.60 Å, 6 Zn at 2.86 to 3.13 Å and 6 Mg (2 at 3.15, 2 at 3.18 and 2 at 3.28 Å)", "Ni": "4 Zn at 2.43 Å, 2 Ni at 2.48 Å and 4 Mg at 2.60 Å", "Zn": "2 Ni at 2.43 Å, 5 Zn (1 at 2.60, 2 at 3.05 and 2 at 3.12 Å) and 6 Mg at 2.86 to 3.13 Å"}, "lowest_mixture_of_other_formulas": [{"formula": "Mg2NiZn3", "space_group": "R-3m", "share_of_atoms": 0.6, "formation_energy_eV_per_atom": -0.253, "structure_is_from": "Alexandria"}, {"formula": "MgNiZn", "space_group": "Imma", "share_of_atoms": 0.3, "formation_energy_eV_per_atom": -0.257, "structure_is_by_analogy": true}, {"formula": "Mg", "share_of_atoms": 0.1}], "energy_above_that_mixture_meV_per_atom": 115}, "notes_on_the_results": {"notes": ["No lower state came from starting with parallel or opposed spins.", "Its electrons could fill whole bands, but these overlap the next by at least 1.17 eV."]}, "run_times": {"relaxation_and_ground_state": ["The learned potential PET-OMat, first guess at the structure, which DFT may not use (10 atoms): 13 s on 4 vCPUs (AMD EPYC).", "r²SCAN single point, 9 runs (10 atoms): from 9 s (200 k-points, light settings) to 71 s (200 k-points, spin-polarised, light settings) on 4 vCPUs, summing to 3.8 min.", "r²SCAN single point, 4 runs (20 atoms, spin-polarised, light settings): from 11 s (100 k-points) to 27 s (128 k-points) on 16 vCPUs (Intel Xeon), summing to 68 s.", "r²SCAN relaxation, 2 runs (10 atoms): 12 s (240 k-points, 6 steps) and 19 s (600 k-points, 5 steps) on 16 vCPUs (Intel Xeon).", "r²SCAN single point with band energies (10 atoms, 288 k-points, bands at 210 k-points): 12 s on 16 vCPUs (Intel Xeon).", "Together these used 46 vCPU-minutes."]}}